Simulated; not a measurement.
{"formula": "PdTcO5", "space_group": "P1", "property": "band gap", "method": {"name": "HSE06, without phonons or spin–orbit coupling", "program": "dft", "known_error": "We have no test on such magnets, and in our tests on 44 magnetic insulators of 3d metals HSE06 missed the measured gap by 0.7 eV on average."}, "notes": ["The least direct gap is taken within one spin.", "HSE06's band edges were sought on its k-mesh, at points where the ground state's bands lie at or near their edges, and where its own levels pointed to a narrower gap. So a place that symmetry doesn't fix is usually taken from those bands, and is only rough.", "Coordinates of k are in the reciprocal axes of the conventional cell.", "The remaining notes are on the crystal's structure and ground state.", "r²SCAN+rVV10 can choose the wrong magnetic order, or give one to a crystal that really has none."], "structure": {"cell": {"a": 6.484, "b": 6.537, "c": 6.728, "alpha": 80.78, "beta": 69.31, "gamma": 58.6}, "sites": [["Pd", "1a", 0, 0, 0], ["Pd", "1a", 0.0072, 0.4988, 0.9884], ["Tc", "1a", 0.3881, 0.795, 0.3136], ["Tc", "1a", 0.6299, 0.1897, 0.6703], ["O", "1a", 0.1758, 0.6643, 0.9745], ["O", "1a", 0.2576, 0.978, 0.1193], ["O", "1a", 0.2378, 0.9519, 0.5469], ["O", "1a", 0.3054, 0.282, 0.7466], ["O", "1a", 0.3574, 0.5506, 0.3422], ["O", "1a", 0.6768, 0.4255, 0.6204], ["O", "1a", 0.7097, 0.7149, 0.2309], ["O", "1a", 0.7836, 0.0119, 0.4488], ["O", "1a", 0.7434, 0.0242, 0.878], ["O", "1a", 0.8397, 0.3337, 0.9931]], "relaxed_in": "r²SCAN+rVV10", "starting_structure": "a calculated one from the Alexandria database"}, "values": {"band_gap_eV": 2.27, "gap_type": "between opposite spins", "valence_top_at": "near k = (0.21, 0.31, 0.49)", "conduction_bottom_at": "zone-boundary point k = (0.5, 0.5, 0)", "least_direct_gap_eV": 2.29, "least_direct_gap_at": "zone-boundary point k = (0.5, 0.5, 0.5)", "sizes_of_the_largest_moments_within_atomic_spheres_μB": {"O": 0.57}}, "ground_state": {"method": "r²SCAN+rVV10", "program": "dft", "energy_above_hull_meV_per_atom": 104, "band_gap_eV": 0.65, "magnetic_order": "ferrimagnetic"}, "notes_on_the_results": {"notes": ["The valence top is in the spin of the negative moments, and the conduction bottom in the other.", "The remaining notes are on the crystal's structure and ground state.", "Its opposed O moments are equal, as in an antiferromagnet, and it counts as ferrimagnetic only because no symmetry relates their sites."]}, "run_times": {"this_property": ["HSE06 single point with band energies (14 atoms, 48 k-points, bands at 6 k-points, spin-polarised): 43 s on 16 vCPUs (AMD EPYC)."]}}